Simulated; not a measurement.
{"fragment": "C", "formula": "C", "covered_by": "Si*, 15 in the cell, or 13.0 a nm²", "face": "NiSi(111)", "about": "Part of a network of reactions for the thermal atomic layer deposition of NiSi on itself. The slab was cut from the crystal at rev-vdW-DF2's lattice (a = 5.156, b = 3.364, c = 5.600 Å), and is 8.2 Å thick, with its lowest 57% of atoms held and Ni and Si outermost. In rev-vdW-DF2 it had the lowest surface energy, by only 1 to 3%, of 39 endings of 9 low-index faces that aren't polar, each in its smallest cell, at chemical potentials midway between those of the film's equilibria with its two neighbouring solids. In rev-vdW-DF2's tests of this slab with Cl, CO and an adatom, a finer k-mesh than the energies' moved an energy of adsorption by up to 0.01 eV (0.8%), a wider cell (where the site was the same) by 0.009 eV (0.7%), and more held layers by 0.03 eV (2.3%), where the percentages are of those energies' mean size.", "method": "Plane-wave PAW DFT in our DFT code. rev-vdW-DF2 made the structures and vibrations, from starts that learned potentials proposed, and r²SCAN+rVV10, optB88-vdW and RPBE are single points on those structures. optB88-vdW is close kin to rev-vdW-DF2, so their agreement shows little. RPBE has no dispersion, so it binds large fragments too weakly, to the slab and to each other. A star marks what is adsorbed. Energies are electronic, with no zero-point energy unless they say so. PET-MAD ran with D3 dispersion. The slab is Ni42Si48, with its lowest 51 atoms held, in a cell of 1.16 nm² by 25 Å, with a dipole correction. Its k-mesh is 2×2 shifted for structures and 3×3 shifted for energies, which are extrapolated from a Gaussian smearing of 0.2 eV. Each energy had a search for lower electronic states. rev-vdW-DF2's also tested for a magnet, and the other methods have spin only where it found one. In a bond or a structure the slab's atoms are marked (s) and the layer's (l), and z is from the slab's highest atom under the layer alone. Atoms count as bonded within 1.22 times the sum of their covalent radii plus 0.1 Å, and hollows of different stacking aren't told apart. Wavenumbers are with the slab held still, so by the reduced mass the stretch of a bond to one of its atoms is too low, by up to about half where that atom is much the lighter. The layer is held still too, so the stretch of a heavy atom's bond to one of its light atoms can be several times too low. The layer serves as the surface. Its atoms stay near their places in the lowest arrangement found in which all touch the slab, and none of the slab's moves by over about 1.8 Å. Each energy is taken against that layer alone. Whatever the equation names is added to the whole layer. Whether such a layer would form, or last at a process's temperature, isn't tested here.", "the_layer_alone_in_rev-vdW-DF2": {"copies_by_their_bonds": {"Si to 2 Si": 6, "Si to 2 Ni and 1 Si": 3, "Si to 1 Ni and 2 Si": 3, "Si to 1 Ni and 1 Si": 3}, "contacts_of_bonding_length_between_copies": {"Si–Si": 21}}, "known_errors": ["Against 9 binding energies of H, O and small molecules on Ru, Rh and Ir, derived from measurements, the mean absolute error was 0.33 eV (29% of the mean size) in rev-vdW-DF2, 0.49 (43%) in r²SCAN+rVV10, 0.33 (29%) in optB88-vdW and 0.29 (25%) in RPBE. In rev-vdW-DF2, all of them were too strong. RPBE's error is mostly that of NH₃ and two alkanes, which it binds too weakly or not at all. In rev-vdW-DF2, 7 differences between them of over 0.2 eV (0.61 on average) were 25% off, and 100% had the right sign. So rev-vdW-DF2 missed our pass mark (0.2 eV and 25%, with differences under 50% off and 85% right in sign). Trends between faces are barely tested. No measured case had a halogen, a precursor or a large ligand, or was on Mo or a compound.", "That check is of clean faces. Among spectators only two values were checked, water's binding among O on Ru and CO's barrier to burning among O on Rh (with 0.44 of a layer, against the measured 0.5), and the mean absolute error was 0.18 eV (20% of the mean size) in rev-vdW-DF2, 0.33 (37%) in r²SCAN+rVV10, 0.18 (21%) in optB88-vdW and 0.27 (30%) in RPBE. These are too few for a pass.", "A lower arrangement may exist. A fragment that is no step's reactant has seldom had such a start.", "Of 161 random states and tops on covered faces, a search twice as long from another seed found one lower by over 0.1 eV for 29 (18%), by 1.12 eV at most, and only a higher one for 25. It found one for 1 of the 2 that had none.", "In 14 random cases with no spin in the narrower cells, VASP's r²SCAN+rVV10 gave the saddles' heights over their two ends within 0.008 eV of this program's on average (1.0% of their mean size), and 0.04 eV at worst."], "search": "The learned potential PET-MAD relaxed 32 starts. Another learned potential relaxed the lowest again, with more starts. DFT relaxed 3 of the proposed structures.", "reaction": "CH4(g) → C* + 2 H2(g)", "its_energy_eV": {"covered": {"rev-vdW-DF2": 2.38, "r²SCAN+rVV10": 2.93, "optB88-vdW": 2.25, "RPBE": 2.88, "range": "0.68 eV, 26% of their mean size (0.68 eV without RPBE)", "signs": "agree"}, "clean": {"rev-vdW-DF2": 1.96, "r²SCAN+rVV10": 1.93, "optB88-vdW": 1.96, "RPBE": 2.26}}, "rise_from_the_clean_face_eV": {"rev-vdW-DF2": 0.42, "r²SCAN+rVV10": 1.01, "optB88-vdW": 0.28, "RPBE": 0.62, "range": "0.73 eV, 125% of their mean size (0.73 eV without RPBE)", "signs": "agree"}, "in_rev-vdW-DF2": {"bonded": "C to 4 Si", "bonded_on_the_clean_face": "C to 1 Ni and 3 Si", "bonds_to_the_slab_Å": {"C1–Si(l)": [1.85, 1.87, 1.92], "C1–Si(s)": [1.98]}, "bader_charge_e": -2.58, "work_function_eV": {"the_layer_alone": 4.43, "with_it": 4.61}, "wavenumbers_cm-1": "398 634 757", "structure_Å": "C1 0.00 0.00 1.71; Si(s) 0.26 0.28 -0.24; Si(l) 1.87 -0.12 1.73; Si(l) -0.77 -1.72 2.08; Si(l) -0.83 1.64 1.93"}, "doubts": ["Some of these results are doubtful; see the notes after them."], "notes_on_the_results": {"doubts": ["C* moves distant atoms of the slab or the layer by up to 0.61 Å, so its energy may include a change of the face itself.", "C* on the clean face moves distant atoms of the slab by up to 0.46 Å, so its energy may include a change of the face itself."]}, "run_times": ["a search for a fragment's layers with the learned potential PET-MAD (111 atoms): 1,681 s on 16 vCPUs (AMD EPYC).", "anneals by molecular dynamics, and relaxations with a learned potential, and not DFT (105 atoms): 44 s on one shared H100.", "relaxations with a learned potential, and not DFT, 2 runs (105 to 106 atoms): 4 to 6 s each on one shared H100.", "rev-vdW-DF2 relaxation of a slab in our DFT code, 7 runs (105 to 106 atoms): 53 to 277 s each on 16 vCPUs (AMD EPYC, Intel Xeon).", "rev-vdW-DF2 single point on a slab in our DFT code, with a search for lower electronic states, 4 runs (105 to 106 atoms): 82 to 342 s each on 16 vCPUs (AMD EPYC, Intel Xeon).", "a search for a fragment's poses with the learned potential PET-MAD (106 atoms): 115 s on 16 vCPUs (Intel Xeon).", "r²SCAN+rVV10 single point on a slab in our DFT code, with a search for lower electronic states, 2 runs (105 to 106 atoms): 137 to 556 s each on 16 vCPUs (AMD EPYC, Intel Xeon).", "optB88-vdW single point on a slab in our DFT code, with a search for lower electronic states, 2 runs (105 to 106 atoms): 40 to 56 s each on 16 vCPUs (AMD EPYC).", "RPBE single point on a slab in our DFT code, with a search for lower electronic states, 2 runs (105 to 106 atoms): 33 to 77 s each on 16 vCPUs (AMD EPYC).", "rev-vdW-DF2 force constants of an adsorbate by finite differences in our DFT code (106 atoms): 193 s on 16 vCPUs (Intel Xeon)."]}